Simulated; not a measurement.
{"formula": "Cs3Sc2US6", "space_group": "C2/m", "property": "electric field gradients and quadrupole couplings", "method": {"name": "r²SCAN+rVV10", "program": "dft", "known_error": "In our tests on 74 crystals, none a known magnet or with a U, 83 quadrupole couplings lay typically 10% from the measured ones, but small ones can be far off, and in four salts with nearly degenerate d orbitals Fe's Mössbauer splittings were mostly 1.6 to 3 times too large."}, "notes": ["The gradients are for atoms at rest. Vzz is the tensor's principal value of largest size. A coupling is the size of eQVzz/h, for the isotope's tabulated quadrupole moment Q (Stone, IAEA, INDC(NDS)-0833, 2021). A site's number counts its element's sites in the structure's order.", "Spin–orbit coupling is left out, which can move the gradients at and beside U. In our tests it moved some heavy elements' by next to nothing, and Bi's in Bi₂Se₃ by over half.", "The gradients are those of the magnetic state, whose order, uneven filling of the orbitals or slight distortion can give a site a gradient or an asymmetry that the structure's symmetry forbids. Where it makes a site's atoms differ, the largest is given. An NQR line leaves out the hyperfine field of that order, which would split it.", "The remaining notes are on the crystal's structure and ground state.", "A partly filled 5f shell has several states in r²SCAN, and a calculation can end in one that is up to 0.1 eV per atom above the lowest, with another gap and another ranking of the magnetic orders.", "The ground state's moments on uranium are the spins alone, without the orbital moments that spin–orbit coupling brings. The real moments on uranium, and their order, may be quite different, or they may vanish.", "r²SCAN puts the filled 5f levels of uranium too high and the empty ones too low, which can close a gap, and then makes its magnetic order unreliable.", "r²SCAN+rVV10 can give a metal moments that are too large, or that the real one lacks, and can choose the wrong order."], "caution": "The crystal's structure or ground state is in some doubt; see the notes after the results.", "structure": {"cell": {"a": 6.863, "b": 11.884, "c": 8.298, "beta": 106.01}, "sites": [["Cs", "2a", 0, 0, 0], ["Cs", "4g", 0, 0.3354, 0], ["Sc", "4h", 0, 0.1668, 0.5], ["U", "2d", 0, 0.5, 0.5], ["S", "4i", 0.2086, 0, 0.6774], ["S", "8j", 0.2348, 0.3247, 0.6785]], "relaxed_in": "r²SCAN+rVV10", "starting_structure": "a calculated one from the Alexandria database"}, "values": {"sites": {"Cs1": {"Vzz_1e21_V_per_m2": -19.9, "asymmetry": 0.04, "isotope": "133Cs", "quadrupole_coupling_size_MHz": 1.65, "highest_NQR_line_MHz": 0.354}, "Cs2": {"Vzz_1e21_V_per_m2": -19.6, "asymmetry": 0.0, "isotope": "133Cs", "quadrupole_coupling_size_MHz": 1.63, "highest_NQR_line_MHz": 0.349}, "Sc": {"Vzz_1e21_V_per_m2": 0.48, "asymmetry": 0.15, "Vzz_axis": "at 54° to its shortest bond (to S)", "isotope": "45Sc", "quadrupole_coupling_size_MHz": 2.53, "highest_NQR_line_MHz": 0.541}, "U": {"Vzz_1e21_V_per_m2": null}, "S1": {"Vzz_1e21_V_per_m2": -1.97, "asymmetry": 0.55, "isotope": "33S", "quadrupole_coupling_size_MHz": 3.31, "highest_NQR_line_MHz": 1.74}, "S2": {"Vzz_1e21_V_per_m2": -1.98, "asymmetry": 0.49, "isotope": "33S", "quadrupole_coupling_size_MHz": 3.31, "highest_NQR_line_MHz": 1.72}}}, "ground_state": {"method": "r²SCAN+rVV10", "program": "dft", "energy_above_hull_meV_per_atom": 13, "magnetic_order": "ferromagnetic", "kind_of_order_is_decided_in_this_method": false}, "notes_on_the_results": {"notes": ["In 10²¹ V/m², Vzz comes out as +13.7 (asymmetry 0.05) at U. That isn't given as a value, since the f shell may be partly filled, and this calculation can't be relied on for which of its orbitals are filled.", "At Cs1, Cs2, S1 and S2, a coarser mesh of k-points may change the gradient by up to a quarter, or by 0.04 × 10²¹ V/m² where it is small.", "The remaining notes are on the crystal's structure and ground state.", "The magnetic order is undecided, since the lowest states are too close to rank with confidence.", "The ground state's bands, in r²SCAN+rVV10, touch or overlap only slightly, and that functional can close a real gap."]}, "run_times": {"this_property": ["r²SCAN+rVV10 single point with electric field gradients, 2 runs (12 atoms, spin-polarised): 8.0 min (294 k-points) and 24 min (700 k-points) on 16 vCPUs (Intel Xeon)."]}}